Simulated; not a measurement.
{"formula": "Li3AlF6", "space_group": "Pna2_1", "property": "band gap under pressure", "method": {"name": "r²SCAN, from cells of slightly less and more volume with the shape and atoms relaxed, at 0 K", "program": "dft", "known_error": "In our tests of r²SCAN on nine mostly stiff crystals without moments, the gap's dE/d ln V was on average 1.0 eV from the measured one and its dE/dP 7 meV per GPa, though a soft crystal's error per GPa can be many times that."}, "notes": ["The remaining notes are on the crystal's structure and ground state.", "The gap of a halide in r²SCAN is typically 25 to 35% too narrow, by our tests."], "values": {"gap_slope_with_pressure_meV_per_GPa": 107, "gap_slope_with_log_volume_eV": -7.11, "least_direct_gap_slope_with_log_volume_eV": -7.11, "hydrostatic_bulk_modulus_GPa": 66.4}, "structure": {"cell": {"a": 9.433, "b": 8.188, "c": 4.853}, "sites": [["Li", "4a", 0.1041, 0.0474, 0], ["Li", "4a", 0.1253, 0.6452, 0.4892], ["Li", "4a", 0.1464, 0.4517, 0.994], ["Al", "4a", 0.1285, 0.2597, 0.496], ["F", "4a", 0.0127, 0.4101, 0.6645], ["F", "4a", 0.0241, 0.257, 0.1847], ["F", "4a", 0.0279, 0.0971, 0.6445], ["F", "4a", 0.2255, 0.4334, 0.356], ["F", "4a", 0.237, 0.2659, 0.8009], ["F", "4a", 0.2458, 0.1173, 0.3221]], "relaxed_in": "r²SCAN", "starting_structure": "a calculated one from the Materials Project"}, "ground_state": {"method": "r²SCAN", "program": "dft", "energy_above_hull_meV_per_atom": 0, "band_gap_eV": 9.29, "magnetic_order": "none"}, "notes_on_the_results": {"notes": ["With 2% less and more volume (steps of 0.02 in ln V), and the shape and atoms relaxed, the pressure changes by +1.39 and −1.27 GPa, which is a bulk modulus of 66.4 GPa. Each 1% of volume changes a by 0.45%, b by 0.28% and c by 0.26%.", "The r²SCAN gap changes by +144 meV when squeezed and by −141 meV when stretched, so dE/d ln V is −7.11 eV and dE/dP is 107.1 meV per GPa.", "The gap stays direct, so the least direct gap has nearly the same slope."]}, "run_times": {"this_property": ["r²SCAN relaxation in a fixed cell, 8 runs (40 atoms, 108 k-points): from 23 s (1 step) to 53 s (4 steps) on 16 vCPUs (AMD EPYC), summing to 4.8 min.", "r²SCAN single point with band energies, 3 runs (40 atoms, bands at 52 k-points): from 16 s to 23 s (both of those: 45 k-points) on 16 vCPUs (AMD EPYC), summing to 58 s.", "Together these used 92 vCPU-minutes."]}}